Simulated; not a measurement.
{"formula": "Cs3PaU2As6", "space_group": "C2/m", "property": "band gap", "method": {"name": "HSE06, without phonons or spin–orbit coupling", "program": "dft", "known_error": "We have no test on such magnets, and in our tests on four magnetic dioxides of actinides HSE06 missed the measured gap by 0.3 eV on average."}, "notes": ["HSE06's band edges were sought on its k-mesh, at points where the ground state's bands lie at or near their edges, and where its own levels pointed to a narrower gap. So a place that symmetry doesn't fix is usually taken from those bands, and is only rough.", "Spin–orbit coupling, which is left out, splits a partly filled f shell, and may change this gap markedly.", "Coordinates of k are in the reciprocal axes of the conventional cell.", "The remaining notes are on the crystal's structure and ground state.", "Few compounds of Pa have been made, so a missing competing phase is likelier than usual.", "A partly filled 5f shell has several states in r²SCAN, and a calculation can end in one that is up to 0.1 eV per atom above the lowest, with another gap and another ranking of the magnetic orders.", "The ground state's moments on uranium are the spins alone, without the orbital moments that spin–orbit coupling brings. The real moments on uranium, and their order, may be quite different, or they may vanish.", "r²SCAN+rVV10 can choose the wrong magnetic order, or give one to a crystal that really has none."], "structure": {"cell": {"a": 7.39, "b": 12.8, "c": 8.644, "beta": 106.56}, "sites": [["Cs", "2a", 0, 0, 0], ["Cs", "4g", 0, 0.3338, 0], ["Pa", "2d", 0, 0.5, 0.5], ["U", "4h", 0, 0.1667, 0.5], ["As", "4i", 0.222, 0, 0.6705], ["As", "8j", 0.2243, 0.3326, 0.6707]], "relaxed_in": "r²SCAN+rVV10", "starting_structure": "a calculated one from the Alexandria database"}, "values": {"band_gap_eV": 1.08, "gap_type": "indirect", "valence_top_at": "near k = (0.14, 1, 0.3)", "conduction_bottom_at": "zone-boundary point k = (0, 0, 0.5)", "least_direct_gap_eV": 1.37, "least_direct_gap_at": "zone-boundary point k = (0, 1, 0.5)", "band_gap_with_spin_orbit_eV": null}, "ground_state": {"method": "r²SCAN+rVV10", "program": "dft", "energy_above_hull_meV_per_atom": 42, "band_gap_eV": 0.82, "band_gap_with_spin_orbit_eV": 0.72, "magnetic_order": "antiferromagnetic"}, "notes_on_the_results": {"notes": ["HSE06 with spin–orbit coupling isn't set up here for magnets. The change that the coupling makes in r²SCAN+rVV10 would leave a gap of 0.98 eV, but what it does to this partly filled shell there needn't hold in HSE06."]}, "run_times": {"this_property": ["HSE06 single point with band energies, 2 runs (12 atoms, 3×3×3 k-mesh, bands at 11 k-points, spin-polarised): 11 to 17 min each on 16 vCPUs (Intel Xeon).", "PBEsol+U single point, 2 runs (12 atoms, 8 k-points, spin-polarised): 48 to 61 s each on 4 vCPUs (Intel Xeon).", "PBEsol+U search for the lowest filling of the orbitals (12 atoms, 8 k-points, spin-polarised, light settings): 60 s on 4 vCPUs (Intel Xeon).", "Together these used 7.6 vCPU-hours."]}}